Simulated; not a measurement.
{"step": "CHCHCHO* → CHCHCO* + H*", "face": "Cu(111)", "about": "Part of a network of reactions for the thermal atomic layer deposition of Cu on itself. The slab was cut from the crystal at rev-vdW-DF2's lattice (a = 3.608 Å), and is 6.2 Å thick, with its lowest 50% of atoms held. In rev-vdW-DF2's tests of this slab with Cl, CO and an adatom, a finer k-mesh than the energies' moved an energy of adsorption by up to 0.02 eV (1.4%), a wider cell (where the site was the same) by 0.03 eV (2.2%), and more held layers by 0.04 eV (3.0%), where the percentages are of those energies' mean size.", "method": "Plane-wave PAW DFT in our DFT code. rev-vdW-DF2 made the structures and vibrations, from starts that learned potentials proposed, and r²SCAN+rVV10, optB88-vdW and RPBE are single points on those structures. optB88-vdW is close kin to rev-vdW-DF2, so their agreement shows little, and RPBE has no dispersion, so it binds large fragments too weakly. A star marks what is adsorbed. Each fragment is alone in its cell on a clean face, where a film that grows is crowded and rough. Energies are electronic, with no zero-point energy unless they say so. The slab is Cu64, with its lowest 32 atoms held, in a cell of 0.90 nm² by 22.5 Å, with a dipole correction. Its k-mesh is 2×2 shifted for structures and 4×4 shifted for energies, which are extrapolated from a Gaussian smearing of 0.2 eV. Each energy had a search for lower electronic states. rev-vdW-DF2's also tested for a magnet, and the other methods have spin only where it found one. Wavenumbers are with the slab held still, so by the reduced mass the stretch of a bond to one of its atoms is too low, by up to about half where that atom is much the lighter. Reactants and products are each at their lowest found, and apart, from runs that aren't among those timed here. Atoms count as bonded within 1.22 times the sum of their covalent radii plus 0.1 Å, and hollows of different stacking aren't told apart.", "search": "The learned potential PET-MAD began 18 scans and 40 guesses with the bonds half made, and refined the lowest, which it also tried at 24 other places. Another learned potential climbed from 32 copies of the lowest tops. DFT tried 3 of the lowest paths, and a lower one may exist. Moves between sites and conformers are taken to be faster than the step. One calculator jumped between all these structures, which is the likely cause of any warning on its trajectory's energy.", "known_errors": ["Against 15 barriers of small molecules on Ru, Rh, Ir and NiAl, derived from measurements (three are those of functionals that match molecular beams, one of them RPBE), the mean absolute error was 0.41 eV (46% of the mean size) in rev-vdW-DF2, 0.50 (55%) in r²SCAN+rVV10, 0.35 (39%) in optB88-vdW and 0.16 (18%) in RPBE. On average rev-vdW-DF2 put the 7 from the gas 0.56 eV (77%) too low, the 5 splittings on the surface 0.29 eV (31%) too low and the 3 recombinations 0.28 eV (22%) too high. In rev-vdW-DF2, 29 differences between them of over 0.2 eV (0.87 on average) were 58% off, and 86% had the right sign. So rev-vdW-DF2 missed our pass mark (0.2 eV and 25%, with differences under 50% off and 85% right in sign). RPBE met it. Trends between faces are barely tested. No measured case had a halogen, a precursor or a large ligand, or was on Mo or a silicide.", "A random 162 steps were searched again on PET-MAD alone, about three times as hard and from another seed. In rev-vdW-DF2 its top was over 0.1 eV lower (about 14% of a typical barrier) in 24, and that much higher in 11. Only 10 of the lower ones were converged saddles that lead to the products, and those were at most 0.5 eV lower.", "As a test of the program alone, VASP made r²SCAN+rVV10 single points on the same structures for 1099 steps of smaller fragments without spin. Its barriers differed from our DFT code's by a mean 0.004 eV (0.6% of their mean size), and by at most 0.03."], "outcome": "The top is a saddle that was converged on DFT's forces, with a negative curvature along its mode. DFT relaxations from its two sides gave the structures before and after it. Those could stop at 0.05 eV/Å, so either may be a shelf and no true minimum.", "top_above_the_reactants_eV": {"rev-vdW-DF2": 0.88, "r²SCAN+rVV10": 0.85, "optB88-vdW": 0.99, "RPBE": 0.96, "range": "0.14 eV, 15% of their mean size (0.14 eV without RPBE)"}, "reaction_energy_eV": {"rev-vdW-DF2": 0.5, "r²SCAN+rVV10": 0.43, "optB88-vdW": 0.56, "RPBE": 0.53, "range": "0.13 eV, 26% of their mean size (0.13 eV without RPBE)", "signs": "agree"}, "rates": {"about": "By transition-state theory, at kT/h over the highest in free energy of the top and the two sides, with no tunnelling, diffusion or count of equivalent paths. Where two fragments meet, a constant is per site, and is to be multiplied by both coverages. The adsorbate's atoms vibrate harmonically on a rigid slab, with imaginary modes and those under 50 cm⁻¹ raised to that, which understates the entropy of what is loosely bound.", "°C": [200, 300, 400], "forward": {"rev-vdW-DF2_zero_point_change_to_the_top_eV": -0.19, "rev-vdW-DF2_prefactor_over_the_top_at_300_°C_per_s": "8.1e+12", "log10_rate_constant_per_s": {"rev-vdW-DF2": [5.5, 6.8, 7.8], "r²SCAN+rVV10": [5.8, 7.1, 8.0], "optB88-vdW": [4.3, 5.9, 7.0], "RPBE": [4.6, 6.1, 7.2], "range": [1.5, 1.2, 1.0], "range_without_RPBE": [1.5, 1.2, 1.0]}}, "backward": {"rev-vdW-DF2_zero_point_change_to_the_top_eV": -0.04, "rev-vdW-DF2_prefactor_over_the_top_at_300_°C_per_s": "5.7e+12", "log10_rate_constant_per_s": {"rev-vdW-DF2": [9.0, 9.7, 10.2], "r²SCAN+rVV10": [8.7, 9.4, 10.0], "optB88-vdW": [8.6, 9.4, 9.9], "RPBE": [8.5, 9.3, 9.9], "range": [0.5, 0.4, 0.3], "range_without_RPBE": [0.4, 0.3, 0.3]}}}, "in_rev-vdW-DF2": {"apart": {"CHCHCHO*": "C to 3 Cu; O to 1 Cu", "CHCHCO*": "C to 3 Cu; C to 1 Cu", "H*": "H to 3 Cu"}, "along_the_path": {"before": {"eV_against_the_top_on_the_structures_mesh": -0.51, "parting_C5–H6_Å": 1.16, "bonded": "C to 3 Cu; C to 1 Cu"}, "top": {"eV_against_the_top_on_the_structures_mesh": 0.0, "parting_C5–H6_Å": 1.69, "bonded": "C to 3 Cu; C to 1 Cu (×2); H to 2 Cu"}, "after": {"eV_against_the_top_on_the_structures_mesh": -0.16, "parting_C5–H6_Å": 2.44, "bonded": "C to 3 Cu; C to 1 Cu (×2); H to 3 Cu"}}, "at_the_top": {"bonds_to_the_slab_Å": {"C1–Cu(s)": [2.0, 2.12, 2.19], "C3–Cu(s)": [2.36], "C5–Cu(s)": [2.12], "H6–Cu(s)": [1.65, 1.85]}, "own_bonds_Å": {"C1–H2": 1.11, "C1–C3": 1.39, "C3–H4": 1.1, "C3–C5": 1.45, "C5–O7": 1.2}, "bader_charge_e": -0.68, "bader_charges_e": {"C1": -0.37, "H2": 0.04, "C3": -0.06, "H4": 0.07, "C5": 0.84, "H6": -0.14, "O7": -1.06}, "work_function_eV": {"clean": 5.02, "with_it": 4.87}, "d_band_centre_of_the_bonded_atoms_when_clean_eV": -2.44, "largest_move_of_a_slab_atom_Å": 0.14, "wavenumbers_cm-1": "642i 65 106 145 181 259 329 435 489 570 652 710 862 921 1130 1229 1281 1352 1706 2880 3010", "structure_Å": "C1 0.00 0.00 1.54; H2 -0.10 -0.98 2.06; C3 -0.60 1.01 2.30; H4 -1.20 0.79 3.20; C5 -0.36 2.42 2.09; H6 1.03 2.43 1.13; O7 -0.55 3.36 2.82; Cu(s) -0.09 -1.55 0.00; Cu(s) -1.43 0.65 0.12; Cu(s) 1.25 0.59 0.10; Cu(s) -0.11 2.91 0.04; Cu(s) 2.45 2.88 0.03"}}, "run_times": ["a search for a fragment's poses with the learned potential PET-MAD (71 atoms): 466 s on 16 vCPUs (AMD EPYC).", "a search for a step's saddles with the learned potential PET-MAD (71 atoms): 693 s on 16 vCPUs (Intel Xeon).", "rev-vdW-DF2 search for a saddle and its ends in our DFT code, with the learned potential PET-MAD choosing the steps (71 atoms): 500 s on 16 vCPUs (AMD EPYC).", "rev-vdW-DF2 relaxation of a slab in our DFT code (64 atoms): 33 s on 16 vCPUs (AMD EPYC).", "rev-vdW-DF2 single point on a slab in our DFT code, with a search for lower electronic states, 3 runs (64 to 71 atoms): 61 to 474 s each on 16 vCPUs (AMD EPYC, Intel Xeon).", "r²SCAN+rVV10 single point on a slab in our DFT code, with a search for lower electronic states, 2 runs (64 to 71 atoms): 156 to 443 s each on 16 vCPUs (AMD EPYC, Intel Xeon).", "optB88-vdW single point on a slab in our DFT code, with a search for lower electronic states, 2 runs (64 to 71 atoms): 51 to 79 s each on 16 vCPUs (AMD EPYC).", "RPBE single point on a slab in our DFT code, with a search for lower electronic states, 2 runs (64 to 71 atoms): 42 to 55 s each on 16 vCPUs (AMD EPYC).", "searches for saddles and their ends with a learned potential, and not DFT (71 atoms): 20 s on one shared H100.", "rev-vdW-DF2 force constants of an adsorbate by finite differences in our DFT code, 2 runs (71 atoms): 469 to 805 s each on 16 vCPUs (Intel Xeon)."]}